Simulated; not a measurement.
{"material": "Pb(001) on Ni₂B(112) (CuAl₂ structure)", "family": "metal films on borides", "design": {"metal": "Pb(001)", "substrate": "Ni2B(112)"}, "interface": "Pb(001) on Ni₂B(112) (CuAl₂ structure)", "metal_structure": "fcc", "model": "A clean film on a clean face, at 0 K. It is strained to a common cell with at least six of its atoms to a layer, and never to a smaller one or a multiple of that, even where the two lattices match, so it usually meets the face at many different sites. The work of adhesion is the work to part them, or twice the metal's surface energy if that is less. The contact angle follows from it by the Young–Dupré equation.", "method": "r²SCAN+rVV10 with PAW at 450 eV, in the DFT code. The learned potential PET-MAD searched for the face's reconstruction and the film's placing, and DFT relaxed the lowest that it found, with the ceramic's lower half held and the film's outer layers rigid. There is no dipole correction. Each material's crystal and surface energy, and an insulator's band edges, were calculated once beforehand, and aren't among this design's timed runs.", "check_against_measurements": {"summary": "The work of adhesion was compared with published wetting, mostly read at second hand (Samsonov 1973, Passerone 2006 and 2007, and others). Nearly all is of liquid drops, whose works were divided by 0.78, the median ratio of the liquids' measured tensions to the calculated surface energies. On 18 pairs, changes were 1.21 J/m² off, against 1.36 for predicting none. All 18 were calculated to wet fully, though 13 were measured at over 90°, perhaps on oxidised faces. Each value is then twice the metal's surface energy, whatever the substrate. With one disputed pair, Cu on TiB₂, the method is no better than predicting no change. The height is unchecked. Those pairs are all on TiB₂, ZrB₂ and HfB₂, so the other borides are unchecked, as are films of Sb, Bi and compounds.", "properties": {"work of adhesion": {"bar": "missed, with an error in a change of 1.21 J/m² where at most 0.45 was allowed, and 55% of signs right where 80% were needed", "least_change_taken_as_resolved": "1.3 J/m²"}}}, "work_of_adhesion_J_per_m2": 0.93, "work_to_part_J_per_m2": 2.13, "work_to_part_before_sides_relax_J_per_m2": 2.56, "work_to_part_by_PET_MAD_J_per_m2": 1.71, "given_back_as_sides_relax_J_per_m2": {"film": 0.32, "ceramic": 0.11}, "contact_angle_degrees": 0, "metal_surface_energy_J_per_m2": 0.47, "ceramic_surface_energy_mean_of_both_faces_J_per_m2": 2.88, "first_layer_above_highest_ceramic_atom_angstrom": 1.54, "first_layer_to_nearest_ceramic_atom": {"Pb–Ni": {"least_angstrom": 2.53, "mean_angstrom": 2.67, "film_atoms": 7, "film_atoms_near_the_least": 7, "near_means_within_angstrom": 0.35}, "Pb–B": {"least_angstrom": 2.48, "mean_angstrom": 2.81, "film_atoms": 7, "film_atoms_near_the_least": 4, "near_means_within_angstrom": 0.35}}, "in_the_top_angstrom_of_a_cell_of_the_bare_face": "3 Ni and 2 B", "area_angstrom2": 84.8, "film_principal_strains": [0.0312, -0.0427], "angle_as_laid_between_film_shortest_in_plane_bond_and_face_shortest_repeat_degrees": 34.4, "k_mesh": [3, 3, 1], "crystals": ["Ni₂B is indexed in I4/mcm, with a = 4.919 Å, c = 4.199 Å, as DFT relaxed it. It started from the Crystallography Open Database's entry 1511265, which PET-MAD relaxed first."], "structure_relaxed_by_PET_MAD": {"cell_angstrom": [[-6.957, 4.063, 0.0], [-6.957, -8.126, 0.0], [0.0, 0.0, 28.839]], "elements": ["Ni", "Ni", "Ni", "Ni", "Ni", "Ni", "B", "B", "B", "Ni", "Ni", "Ni", "B", "B", "B", "Ni", "Ni", "Ni", "Ni", "Ni", "Ni", "Ni", "Ni", "Ni", "Ni", "Ni", "Ni", "B", "B", "B", "B", "B", "B", "Ni", "Ni", "Ni", "Ni", "Ni", "Ni", "Ni", "Ni", "Ni", "Ni", "Ni", "Ni", "B", "B", "B", "B", "B", "B", "Ni", "Ni", "Ni", "Ni", "Ni", "Ni", "Ni", "Ni", "Ni", "Ni", "Ni", "Ni", "B", "B", "B", "B", "B", "B", "Ni", "Ni", "Ni", "Ni", "Ni", "Ni", "Ni", "Ni", "Ni", "B", "B", "B", "Ni", "Ni", "Ni", "B", "B", "B", "Ni", "Ni", "Ni", "Pb", "Pb", "Pb", "Pb", "Pb", "Pb", "Pb", "Pb", "Pb", "Pb", "Pb", "Pb", "Pb", "Pb", "Pb", "Pb", "Pb", "Pb", "Pb", "Pb", "Pb", "Pb", "Pb", "Pb", "Pb", "Pb", "Pb", "Pb"], "positions_angstrom": [[-8.696, -3.377, 5.5], [-1.74, 0.686, 5.5], [-8.696, 0.686, 5.5], [-4.0, -4.5, 6.013], [-10.957, -4.5, 6.013], [-4.0, -0.437, 6.013], [-10.349, -2.422, 6.047], [-3.392, 1.641, 6.047], [-3.392, -2.422, 6.047], [-6.436, -4.5, 6.013], [-6.436, 3.626, 6.013], [-6.436, -0.437, 6.013], [-7.044, -2.422, 6.047], [-7.044, -6.485, 6.047], [-7.044, 1.641, 6.047], [-8.696, -1.335, 6.594], [-8.696, -5.398, 6.594], [-1.74, -1.335, 6.594], [-12.175, -2.424, 6.922], [-5.218, 1.639, 6.922], [-5.218, -2.424, 6.922], [-7.523, -3.39, 7.808], [-7.523, -7.452, 7.808], [-7.523, 0.673, 7.808], [-9.87, -3.39, 7.808], [-2.913, 0.673, 7.808], [-2.913, -3.39, 7.808], [-6.936, -1.365, 7.744], [-6.936, -5.427, 7.744], [-6.936, 2.698, 7.744], [-10.457, -1.364, 7.745], [-10.457, -5.427, 7.745], [-3.5, -1.364, 7.745], [-5.218, -4.402, 8.351], [-12.174, -4.402, 8.351], [-5.218, -0.339, 8.351], [-8.696, -1.292, 8.962], [-8.696, -5.355, 8.962], [-1.739, -1.292, 8.962], [-11.001, -2.297, 9.569], [-4.044, 1.766, 9.569], [-4.044, -2.297, 9.569], [-6.39, -6.36, 9.569], [-6.39, 1.766, 9.569], [-6.39, -2.297, 9.569], [-10.435, -0.265, 9.569], [-10.435, -4.328, 9.569], [-3.478, -0.265, 9.569], [-6.956, -0.265, 9.569], [-6.956, -4.328, 9.569], [-6.956, 3.798, 9.569], [-8.698, -3.302, 10.154], [-1.745, 0.76, 10.171], [-8.694, 0.766, 10.175], [-5.213, -4.256, 10.797], [-12.174, -4.265, 10.799], [-5.223, -0.19, 10.801], [-7.527, -1.177, 11.34], [-7.533, -5.27, 11.333], [-7.534, 2.857, 11.352], [-9.866, -1.187, 11.344], [-9.876, -5.269, 11.356], [-2.927, -1.19, 11.371], [-6.927, -3.234, 11.4], [-6.934, -7.307, 11.41], [-6.932, 0.84, 11.443], [-10.46, -3.24, 11.409], [-3.509, 0.822, 11.444], [-3.5, -3.216, 11.409], [-12.161, -2.201, 12.183], [-5.214, 1.859, 12.184], [-5.211, -2.183, 12.191], [-8.685, -3.312, 12.528], [-1.74, 0.732, 12.559], [-8.702, 0.81, 12.571], [-3.971, -4.13, 13.221], [-10.923, -4.184, 13.272], [-4.014, -0.136, 13.3], [-10.318, -2.197, 13.022], [-3.368, 1.852, 13.075], [-3.381, -2.148, 13.118], [-6.432, -4.221, 13.203], [-13.369, -4.206, 13.221], [-6.458, -0.117, 13.264], [-7.082, -2.181, 13.002], [-7.033, -6.25, 13.03], [-7.059, 1.907, 13.093], [-8.707, -1.301, 13.745], [-8.68, -5.369, 13.72], [-1.737, -1.25, 13.866], [-12.118, -6.051, 15.042], [-15.313, -7.543, 15.468], [-18.708, -9.863, 15.112], [-21.558, -11.254, 15.443], [-17.208, -4.683, 16.05], [-12.652, -10.483, 15.063], [-15.937, -11.671, 15.443], [-9.796, -6.287, 18.279], [-12.82, -8.157, 18.267], [-15.701, -9.935, 18.244], [-18.688, -11.612, 18.166], [-14.646, -5.267, 18.325], [-17.692, -7.136, 18.253], [-20.676, -8.75, 18.215], [-12.233, -5.84, 20.862], [-15.214, -7.582, 20.862], [-18.196, -9.323, 20.862], [-21.177, -11.064, 20.862], [-17.202, -4.68, 20.862], [-13.227, -10.484, 20.862], [-16.208, -12.225, 20.862], [-9.748, -6.421, 23.339], [-12.73, -8.162, 23.339], [-15.711, -9.903, 23.339], [-18.692, -11.644, 23.339], [-14.717, -5.26, 23.339], [-17.699, -7.001, 23.339], [-20.68, -8.742, 23.339]]}, "structure_relaxed_by_DFT": {"cell_angstrom": [[-6.957, 4.063, 0.0], [-6.957, -8.126, 0.0], [0.0, 0.0, 28.839]], "elements": ["Ni", "Ni", "Ni", "Ni", "Ni", "Ni", "B", "B", "B", "Ni", "Ni", "Ni", "B", "B", "B", "Ni", "Ni", "Ni", "Ni", "Ni", "Ni", "Ni", "Ni", "Ni", "Ni", "Ni", "Ni", "B", "B", "B", "B", "B", "B", "Ni", "Ni", "Ni", "Ni", "Ni", "Ni", "Ni", "Ni", "Ni", "Ni", "Ni", "Ni", "B", "B", "B", "B", "B", "B", "Ni", "Ni", "Ni", "Ni", "Ni", "Ni", "Ni", "Ni", "Ni", "Ni", "Ni", "Ni", "B", "B", "B", "B", "B", "B", "Ni", "Ni", "Ni", "Ni", "Ni", "Ni", "Ni", "Ni", "Ni", "B", "B", "B", "Ni", "Ni", "Ni", "B", "B", "B", "Ni", "Ni", "Ni", "Pb", "Pb", "Pb", "Pb", "Pb", "Pb", "Pb", "Pb", "Pb", "Pb", "Pb", "Pb", "Pb", "Pb", "Pb", "Pb", "Pb", "Pb", "Pb", "Pb", "Pb", "Pb", "Pb", "Pb", "Pb", "Pb", "Pb", "Pb"], "positions_angstrom": [[-8.696, -3.377, 5.5], [-1.74, 0.686, 5.5], [-8.696, 0.686, 5.5], [-4.0, -4.5, 6.013], [-10.957, -4.5, 6.013], [-4.0, -0.437, 6.013], [-10.349, -2.422, 6.047], [-3.392, 1.641, 6.047], [-3.392, -2.422, 6.047], [-6.436, -4.5, 6.013], [-6.436, 3.626, 6.013], [-6.436, -0.437, 6.013], [-7.044, -2.422, 6.047], [-7.044, -6.485, 6.047], [-7.044, 1.641, 6.047], [-8.696, -1.335, 6.594], [-8.696, -5.398, 6.594], [-1.74, -1.335, 6.594], [-12.175, -2.424, 6.922], [-5.218, 1.639, 6.922], [-5.218, -2.424, 6.922], [-7.523, -3.39, 7.808], [-7.523, -7.452, 7.808], [-7.523, 0.673, 7.808], [-9.87, -3.39, 7.808], [-2.913, 0.673, 7.808], [-2.913, -3.39, 7.808], [-6.936, -1.365, 7.744], [-6.936, -5.427, 7.744], [-6.936, 2.698, 7.744], [-10.457, -1.364, 7.745], [-10.457, -5.427, 7.745], [-3.5, -1.364, 7.745], [-5.218, -4.402, 8.351], [-12.174, -4.402, 8.351], [-5.218, -0.339, 8.351], [-8.696, -1.292, 8.962], [-8.696, -5.355, 8.962], [-1.739, -1.292, 8.962], [-11.001, -2.297, 9.569], [-4.044, 1.766, 9.569], [-4.044, -2.297, 9.569], [-6.39, -6.36, 9.569], [-6.39, 1.766, 9.569], [-6.39, -2.297, 9.569], [-10.435, -0.265, 9.569], [-10.435, -4.328, 9.569], [-3.478, -0.265, 9.569], [-6.956, -0.265, 9.569], [-6.956, -4.328, 9.569], [-6.956, 3.798, 9.569], [-8.698, -3.307, 10.159], [-1.743, 0.755, 10.158], [-8.7, 0.759, 10.174], [-5.213, -4.27, 10.784], [-12.174, -4.271, 10.784], [-5.22, -0.208, 10.787], [-7.531, -1.183, 11.327], [-7.526, -5.275, 11.325], [-7.534, 2.85, 11.334], [-9.865, -1.204, 11.34], [-9.869, -5.275, 11.341], [-2.922, -1.205, 11.356], [-6.935, -3.243, 11.374], [-6.939, -7.313, 11.372], [-6.941, 0.828, 11.402], [-10.45, -3.249, 11.381], [-3.497, 0.812, 11.389], [-3.493, -3.231, 11.374], [-12.154, -2.213, 12.158], [-5.214, 1.852, 12.144], [-5.214, -2.195, 12.162], [-8.691, -3.309, 12.515], [-1.735, 0.741, 12.518], [-8.707, 0.796, 12.549], [-3.978, -4.134, 13.186], [-10.924, -4.194, 13.242], [-4.017, -0.131, 13.246], [-10.33, -2.205, 13.019], [-3.37, 1.844, 13.034], [-3.396, -2.162, 13.085], [-6.43, -4.221, 13.189], [-13.366, -4.209, 13.184], [-6.452, -0.122, 13.233], [-7.083, -2.192, 12.968], [-7.012, -6.262, 13.007], [-7.051, 1.888, 13.047], [-8.705, -1.324, 13.765], [-8.672, -5.392, 13.702], [-1.737, -1.264, 13.809], [-12.136, -5.962, 15.024], [-15.265, -7.496, 15.44], [-18.714, -9.714, 15.166], [-21.51, -11.31, 15.403], [-17.294, -4.639, 15.851], [-12.797, -10.483, 15.113], [-16.081, -11.718, 15.428], [-9.822, -6.317, 18.04], [-12.865, -8.131, 18.113], [-15.731, -9.891, 18.061], [-18.677, -11.635, 17.986], [-14.608, -5.267, 18.1], [-17.676, -7.094, 18.032], [-20.667, -8.732, 18.084], [-12.239, -5.837, 20.622], [-15.22, -7.578, 20.622], [-18.202, -9.319, 20.622], [-21.183, -11.06, 20.622], [-17.208, -4.676, 20.622], [-13.233, -10.48, 20.622], [-16.214, -12.221, 20.622], [-9.755, -6.417, 23.099], [-12.736, -8.158, 23.099], [-15.717, -9.9, 23.099], [-18.699, -11.641, 23.099], [-14.724, -5.256, 23.099], [-17.705, -6.998, 23.099], [-20.686, -8.739, 23.099]]}, "work_of_adhesion_is_capped": "The calculated work to part is larger than the metal's own work of cohesion, so the work of adhesion is the latter. The work to part is the interface's, and a margin of under about 0.1 J/m² doesn't settle which would break first.", "run_times": ["search of a film's placings with PET-MAD (118 atoms): 63 s on 16 vCPUs (AMD EPYC).", "r²SCAN+rVV10 relaxation of a slab, 5 runs (28 to 118 atoms): 45 to 461 s each on 16 vCPUs (Intel Xeon)."]}